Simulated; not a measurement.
{"formula": "Fe4Pt5Al", "space_group": "P4/mmm", "property": "Bader charges", "method": {"name": "r²SCAN, with Bader's analysis of the density", "program": "our DFT code", "known_error": "In our tests on over 100 crystals, our DFT code's and VASP's mean charges of an element differed by 0.01 e in the median, and by about 0.3 e at most, in perchlorates, where our DFT code's match a calculation with all the electrons."}, "notes": ["Sites are numbered by element in the order of the structure's list, and are given only where an element's atoms differ by 0.05 e or more.", "A Bader charge is not an oxidation state: in a salt it's usually smaller, and in an alloy it also counts how the atoms share the space.", "Our own script averages the atoms' charges, and gives any maximum of the density on a bond between two like atoms of a non-metal or metalloid to those atoms.", "Electrons between the atoms, as in an electride, count as an atom's unless the density has a maximum there.", "The values leave out spin–orbit coupling.", "The remaining notes are on the crystal's structure and ground state.", "r²SCAN puts the magnetic metals Cr, Fe and Co too low in energy beside many of their compounds, so one that has been made can seem unstable, most of all where that element is among its competing phases.", "r²SCAN can give a metal moments that are too large, or that the real one lacks, and can choose the wrong order."], "caution": "The crystal's structure or ground state is in some doubt; see the notes after the results.", "structure": {"cell": {"a": 2.764, "c": 18.318}, "sites": [["Fe", "2g", 0, 0, 0.1004], ["Fe", "2g", 0, 0, 0.3007], ["Pt", "1c", 0.5, 0.5, 0], ["Pt", "2h", 0.5, 0.5, 0.201], ["Pt", "2h", 0.5, 0.5, 0.4056], ["Al", "1b", 0, 0, 0.5]], "relaxed_in": "r²SCAN", "starting_structure": "a calculated one from the Alexandria database"}, "values": {"mean_charges_e": {"Fe": 0.78, "Pt": -1.07, "Al": 2.22}, "charges_of_unlike_sites_e": {"Pt1": -0.79, "Pt2": -0.8, "Pt3": -1.47}, "mean_basin_volumes_Å3": {"Fe": 10.2, "Pt": 18.9, "Al": 4.4}}, "ground_state": {"method": "r²SCAN", "program": "our DFT code", "energy_above_hull_meV_per_atom": 11, "magnetic_order": "ferromagnetic", "kind_of_order_is_decided_in_this_method": false}, "notes_on_the_results": {"notes": ["The remaining notes are on the crystal's structure and ground state.", "The magnetic order is undecided, since the lowest states are too close to rank with confidence."]}, "run_times": {"this_property": ["Our DFT code, r²SCAN single point with Bader charges (10 atoms, 676 k-points, spin-polarised): 22 s on 16 vCPUs (AMD EPYC)."]}}